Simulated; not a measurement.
{"formula": "FePt3Ga", "space_group": "C2/c", "property": "magnetic ground state among collinear orders", "method": {"name": "r²SCAN", "program": "dft", "known_error": "On metals of V to Ni other than oxides and halides in our tests, it told rightly whether a magnet has a net moment or is an antiferromagnet in 82 of 96, made strong magnets' net moments 14% too large on average, and gave moments to 13 of 22 that have no magnetic order. Its competing phases and elements may have used any of our builds. Put on one zero, their energies agreed within 0.13 meV per atom in nine of ten, but about one magnetic run in fifty ended in another state."}, "notes": ["The moments are spins alone, and a site's is that within a sphere whose radius is about 0.4 of its atom's shortest bond.", "A label such as Pt1 counts that element's sites, in the structure's order.", "The values with spin–orbit coupling rest on a further run, with no atom moved and the spins started along c. All the others leave it out.", "Moments that are too large can reverse the polarisation's sign, as they do in iron.", "r²SCAN puts the magnetic metals Cr, Fe and Co too low in energy beside many of their compounds, so one that has been made can seem unstable, most of all where that element is among its competing phases.", "In our tests r²SCAN made most magnetic metals' net moments too large, a few by over half. A weak moment can be several times too large, and even a large one may not be real."], "caution": "Some of these results are doubtful; see the notes after them.", "structure": {"cell": {"a": 4.495, "b": 14.828, "c": 4.495, "beta": 102.98}, "sites": [["Fe", "4e", 0, 0.1465, 0.25], ["Pt", "4e", 0, 0.5615, 0.25], ["Pt", "4e", 0, 0.7508, 0.25], ["Pt", "4e", 0, 0.9414, 0.25], ["Ga", "4e", 0, 0.3518, 0.25]], "relaxed_in": "r²SCAN", "starting_structure": "a calculated one from the Alexandria database"}, "values": {"magnetic_order": "ferromagnetic", "kind_of_order_is_decided_in_this_method": true, "net_moment_μB_per_formula_unit": 3.9, "magnetisation_T": 0.62, "site_moments_μB": {"Fe": 3.38, "Pt1": 0.2, "Pt2": 0.22, "Pt3": 0.2}, "spin_polarisation_at_fermi_level_percent": -28, "with_spin_orbit": {"sizes_of_spin_moments_μB": {"Fe": 3.37, "Pt": 0.2}, "net_spin_moment_μB_per_formula_unit": 3.87}, "without_it_on_the_same_k_points": {"sizes_of_spin_moments_μB": {"Fe": 3.39, "Pt": 0.21}, "net_spin_moment_μB_per_formula_unit": 3.91}, "list_of_orders": [{"order": "parallel spins", "energy_meV_per_magnetic_atom": 0}, {"order": "spins opposed in 1/4 of the Fe–Fe pairs at 4.16 Å and 1/4 at 4.90 Å", "energy_meV_per_magnetic_atom": 40}, {"order": "spins opposed in none of the Fe–Fe pairs at 4.16 Å and all at 4.90 Å", "energy_meV_per_magnetic_atom": 44}, {"order": "spins opposed in all of the Fe–Fe pairs at 4.16 Å and none at 4.90 Å", "energy_meV_per_magnetic_atom": 51}]}, "ground_state": {"method": "r²SCAN", "program": "dft", "energy_above_hull_meV_per_atom": 38}, "notes_on_the_results": {"notes": ["By their coarse meshes of k-points, the list's energies can be several meV off.", "The polarisation is averaged over about 0.1 eV, and is negative since it favours the minority spin.", "This is the lowest state found from 11 collinear starts. The list's distances and energies, per Fe, are from rougher runs with fewer k-points, on the structure relaxed from parallel spins. With the two compared states relaxed and with the full k-points, the best other state (spins opposed in none of the pairs at 4.16 Å and all at 4.90 Å) lies 42 meV per Fe higher. The list leaves out further states, from +75 up."]}}